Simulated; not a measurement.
{"formula": "SrMgCoF6", "space_group": "P-31c", "property": "refractive index and optical absorption", "method": {"name": "r²SCAN+U by independent particles, moved to HSE06's gap, without excitons, local fields, phonons or spin–orbit coupling", "program": "dft", "known_error": "We have no test on magnets, and in our tests on 54 other crystals with direct gaps over 1.2 eV, it missed the refractive index measured below the gap by 3% on average."}, "notes": ["In a magnet one shift for all transitions is crude, and those within an ion's own shell, which colour many such crystals, are missing.", "The onsets share the error of HSE06's gap. In our tests on 44 magnetic insulators of 3d metals, HSE06 missed the measured gap, mostly an edge of absorption, by 0.7 eV on average, and was usually too wide.", "The remaining notes are on the crystal's structure and ground state.", "In our tests on five chlorides and bromides, the gap in r²SCAN with a U was up to 1.5 eV too narrow. We have tested no fluoride, whose gap may be several eV too narrow.", "r²SCAN+U can choose the wrong magnetic order, or give one to a crystal that really has none."], "caution": "The crystal's structure or ground state is in some doubt; see the notes after the results.", "values": {"refractive_index_at_long_wavelengths": 1.43, "electronic_permittivity": 2.05, "refractive_index_at_589_nm": 1.44, "refractive_index_at_589_nm_by_polarisation": {"across c": 1.44, "along c": 1.43}, "birefringence_at_long_wavelengths": 0.008, "birefringence_at_589_nm": 0.009, "abbe_number": 93, "onset_of_direct_absorption_at_1_per_μm_eV": 7.89, "onset_above_band_gap_eV": 2.66, "onset_of_direct_absorption_at_10_per_μm_eV": 9.04, "direct_absorption_at_589_nm_per_μm": 0, "efficiency_of_an_ideal_solar_cell_0.5_μm_thick_by_direct_absorption_percent": 0.0}, "structure": {"cell": {"a": 5.3, "c": 10.347}, "sites": [["Sr", "2b", 0, 0, 0], ["Mg", "2c", "1/3", "2/3", 0.25], ["Co", "2d", "2/3", "1/3", 0.25], ["F", "12i", 0.0083, 0.3667, 0.1446]], "relaxed_in": "r²SCAN+U (U = 2.3 eV on Co)", "starting_structure": "a calculated one from the Alexandria database"}, "ground_state": {"method": "r²SCAN+U", "program": "dft", "energy_above_hull_meV_per_atom": 25, "magnetic_order": "ferromagnetic", "kind_of_order_is_decided_in_this_method": false}, "notes_on_the_results": {"notes": ["Every transition is moved up by 1.15 eV, which makes the least direct gap 5.24 eV, as in HSE06. That is also its band gap, to within 0.02 eV.", "The transition across r²SCAN+U's least direct gap, at M, is forbidden or nearly so: its Kane energy 2|p|²/m is under 0.01 eV. No transition at that point up to 3.0 eV higher has a mean Kane energy of 1 eV.", "Direct absorption that is under 1 per μm, but can still matter in a thick piece, begins at the least direct gap of 5.24 eV.", "The polarisations' onsets lie close together: their spread, from where one reaches 1 per μm to where all do, is 0.01 eV.", "Up to 12 eV, the mean ε₂, smoothed, has peaks of 1.1 at 10.1 eV and 1.1 at 11.0 eV.", "The remaining notes are on the crystal's structure and ground state.", "The magnetic order is undecided, since the lowest states are too close to rank with confidence."]}, "run_times": {"this_property": ["HSE06 single point with band energies (18 atoms, 32 k-points, bands at 1 k-point, spin-polarised): 38 s on 16 vCPUs (AMD EPYC).", "r²SCAN+U single point with independent-particle optics, 2 runs (18 atoms, 196 k-points, spin-polarised): 29 s (1 k-point for the optics, 52 empty bands) and 6.2 min (75 empty bands) on 16 vCPUs (AMD EPYC).", "Together these used 2.0 vCPU-hours."]}}